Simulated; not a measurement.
{"material": "amorphous Ni₆₀B₂₅Fe₁₅", "nominal_atomic_percent": {"B": 25.0, "Fe": 15.0, "Ni": 60.0}, "how_its_cells_were_made": "The learned potential PET-OMat-S 1.0 cooled 6 melts of about 100 atoms (starting temperature 2600 to 2800 K) at 71 to 76 K/ps, with its pressure corrected to DFT's, to 45% of their starting temperature, and then to 300 K in a few ps. VASP, in r²SCAN at one k-point, with collinear spin from a ferromagnetic start, then relaxed each glass's atoms and volume at 0 K. So fast a quench leaves more disorder than a real glass has, and the composition may really crystallise or unmix.", "cell": "Number 3 of 6. One cell's values scatter about the glass's.", "atoms_in_the_cell": {"B": 24, "Fe": 15, "Ni": 59}, "structure": {"method": "A learned potential's quench, relaxed in r²SCAN by VASP.", "cubic_cell_side_angstrom": 9.801, "positions_angstrom": {"B": [[5.0, 2.92, 5.75], [7.46, 3.9, 3.45], [7.22, 8.41, 7.07], [8.23, 1.85, 6.14], [2.86, 7.76, 7.97], [0.56, 3.73, 2.03], [5.73, 7.94, 0.69], [6.45, 6.66, 4.35], [2.88, 4.73, 4.28], [8.66, 0.21, 8.98], [4.37, 6.57, 7.73], [4.56, 3.27, 7.49], [0.19, 0.45, 2.92], [7.38, 7.02, 0.47], [9.58, 5.17, 5.7], [0.12, 6.67, 3.07], [2.81, 4.1, 7.42], [2.65, 7.22, 1.55], [4.07, 2.13, 2.66], [4.59, 9.17, 5.72], [0.5, 5.4, 9.42], [2.31, 1.18, 4.88], [7.48, 3.49, 8.77], [0.45, 9.38, 8.52]], "Fe": [[0.96, 1.83, 1.44], [7.79, 6.41, 6.67], [7.61, 1.62, 0.47], [0.79, 3.7, 7.81], [6.52, 0.26, 5.84], [0.78, 1.61, 6.47], [6.91, 3.87, 0.9], [1.36, 7.66, 9.62], [6.71, 2.27, 4.6], [3.24, 8.69, 4.03], [6.31, 7.29, 8.54], [7.15, 0.21, 2.79], [2.6, 9.75, 8.75], [8.65, 5.06, 1.98], [3.66, 5.43, 2.04]], "Ni": [[6.21, 4.88, 7.97], [6.78, 0.24, 8.22], [2.48, 3.45, 2.69], [8.8, 3.42, 4.89], [8.63, 2.49, 2.55], [2.48, 0.84, 2.92], [4.82, 0.3, 2.31], [8.97, 8.54, 3.21], [8.72, 7.98, 8.6], [1.27, 8.35, 2.45], [3.94, 7.24, 9.64], [6.46, 4.66, 5.32], [3.11, 7.27, 6.04], [4.59, 8.73, 7.66], [5.61, 7.22, 6.13], [6.12, 2.32, 2.42], [4.65, 1.25, 7.09], [9.19, 7.2, 1.16], [1.25, 5.75, 1.51], [0.1, 6.09, 7.52], [6.14, 5.17, 2.88], [6.56, 2.64, 7.0], [5.49, 2.43, 9.17], [2.22, 6.59, 3.68], [4.47, 6.19, 4.25], [7.01, 7.4, 2.43], [8.6, 2.0, 8.06], [2.3, 5.85, 8.27], [9.76, 9.59, 0.85], [8.22, 5.54, 9.23], [4.13, 4.6, 8.97], [2.89, 2.96, 5.67], [1.79, 5.17, 5.91], [5.61, 8.6, 4.09], [9.35, 3.5, 0.2], [2.9, 2.36, 8.3], [4.55, 3.65, 3.94], [8.87, 9.66, 6.82], [0.8, 1.47, 9.02], [0.28, 7.08, 5.11], [0.7, 4.76, 3.78], [5.04, 9.8, 9.78], [4.26, 5.0, 6.38], [7.75, 8.15, 5.1], [2.78, 9.77, 6.3], [8.38, 4.19, 7.06], [7.38, 9.04, 0.61], [0.84, 2.17, 4.01], [4.53, 3.56, 1.26], [3.03, 9.11, 1.13], [0.96, 9.45, 4.74], [8.27, 5.83, 4.17], [1.12, 8.23, 7.11], [8.67, 0.8, 4.53], [3.28, 1.66, 0.76], [1.98, 3.88, 0.22], [4.37, 1.18, 4.6], [5.74, 5.83, 0.61], [4.54, 7.57, 2.21]]}}, "density": {"method": "The volume that VASP's r²SCAN gave after the learned potential's quench.", "known_error": "Against 31 measured amorphous metals it was 3% high on average, and its root-mean-square error in a change was 9%.", "g_per_cm3": 8.04}}